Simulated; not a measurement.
{"subject": "Diffusion of one Si adatom on Co(10-10)", "series": ["Adatoms on Co(10-10), in which the adatom changes", "Si adatoms on metals' hcp (10-10) faces, in which the substrate's metal changes"], "substrate": "The cell has Co₆₄ and one adatom, in 10.06 × 8.18 Å at 90°, and is 23.1 Å high. It was cut from the hcp crystal (a = 2.516 Å in RPBE, and r²SCAN+rVV10's c/a of 1.626), with close-packed rows along x, and its lowest 24 atoms are held. In RPBE the slab's moments of over 0.3 μB are all parallel. The clean slab was relaxed in each semilocal method, also from one random shake, which found nothing lower by over 0.02 eV. No other reconstruction was tried, whatever the real face does.", "method": {"RPBE": "Plane-wave PAW in the DFT code, with a cutoff of 420 eV (the middle of a smooth one), 3 × 4 k-points shifted off Γ, Gaussian smearing of 0.15 eV extrapolated to zero, and a dipole correction. Spin is collinear, with a free moment. Each site and saddle is converged to 0.03 eV/Å on DFT's own forces, and each saddle's DFT curvature along its path is negative or nearly zero, unless a doubt says otherwise. Forces had an SCF tolerance of 1e-6 eV an atom, which is looser than the default. Each energy had the default, and the program's search for lower electronic states. In a magnetic slab that search keeps the order of the slab's moments.", "r²SCAN+rVV10": "Converged in the same way at its own lattice constant (-2.1%), with a cutoff of 510 eV. Its points began at RPBE's, and it had no search of its own for other sites or paths.", "search": "The learned potential PET-OMat-S v1.0.0, corrected to this case's 19 RPBE points, proposed the structures. From 8 unlike places it found 1 site and traced 2 paths between sites, and 1 exchange with one surface atom, of which DFT followed the lowest if it came within about 0.6 eV of the hops. Every energy here is DFT's, but which sites a saddle joins, and the stability of each point in other directions, rest on that corrected potential.", "left_out": "The energies have no zero-point or thermal part, and no spin–orbit coupling. The cell is neutral, and the surface has no defects but those named."}, "known_errors": ["Against 87 measured barriers on flat faces, mostly of metals, r²SCAN+rVV10's median error is 26% (0.08 eV), more often too high than too low, which misses our mark of 20%. Between cases that share an adatom or a substrate and differ by over 0.1 eV, it has the right order in 169 of 186 pairs, with a mean error of 47% of the mean difference. The measurements have errors too, and those of different laboratories sometimes differ severalfold. On the 67 that all three have, the median errors are 25% in r²SCAN+rVV10, 26% in PBEsol and 19% in RPBE.", "Against 26 measured adsorption energies of metal atoms, nearly all on metals, r²SCAN+rVV10's median error is 26% (0.53 eV; always guessing the measured median gives 15%), and it binds too strongly in 21. That misses our mark of 10%.", "A harder search from other starts, begun on another potential, was made for 24 random cases of this sort. It changed none of 31 barriers by over 0.03 eV, and 2 more had a value in only one of the searches. Rearranged structures are only met by chance, and it met one over 0.1 eV below the usual search's lowest in 1 of those cases. In one its lowest site was 1.6 eV (20%) higher.", "In 15 random cases on flat metals, two more layers with a finer k-mesh and more vacuum changed barriers by a mean of 0.01 eV (2% of their mean size) and at most 0.03 eV, and adsorption energies by a mean of 0.04 eV (1% or less of their mean size) and at most 0.14 eV. In 1 case the larger cell gave no barrier. In one more the two cells' lowest sites were unlike structures, 2.8 eV apart.", "In 11 random cases on flat metals, a wider cell changed barriers by a mean of 0.01 eV (3% of their mean size) and at most 0.07 eV, and adsorption energies by a mean of 0.04 eV (1% of their mean size) and at most 0.11 eV. In one more the two cells' lowest sites were unlike structures, 1.1 eV apart."], "meanings": "An adsorption energy is from the clean slab and the free atom, and is negative where the atom binds. A barrier for hopping is the highest saddle on the lowest route that was found from the adatom's lowest site to a copy of it, less that site's energy. A structure counts as rearranged, and not as a site, if an atom of the slab has left its place, or if the adatom lies over 2 Å below where it would touch the slab from above (by covalent radii). In an exchange the adatom takes a surface atom's place, and that atom becomes the adatom. Its barrier also counts from the lowest site.", "energies_eV": {"barrier for hopping, in the easiest direction": {"RPBE": 0.369, "r²SCAN+rVV10": 0.262}, "barrier for hopping, in any other direction": {"RPBE": 1.027, "r²SCAN+rVV10": 1.146}, "barrier for exchange with a surface atom": {"RPBE": 1.021, "r²SCAN+rVV10": 0.953}, "adsorption energy": {"RPBE": -4.979, "r²SCAN+rVV10": -5.504}}, "rates_per_second": {"about": "At 25, 100, 250 and 400 °C, for crossing one copy of that saddle from the site that its barrier counts from, by transition-state theory with no tunnelling or recrossing. Every method takes RPBE's prefactors, which treat the adatom alone, on a held slab, as a quantum harmonic oscillator. The prefactors haven't been checked against measurements, and an error of 0.1 eV in a barrier changes a rate 49-fold at 25 °C and 5.6-fold at 400 °C.", "hopping, in the easiest direction": {"prefactor": "9.7e12, 9.5e12, 9.4e12, 9.4e12 (from vibrations of 4.5, 6.4 and 8.8 THz at the site, and 2.9 and 9.6 THz across the saddle)", "RPBE": "5.6e6, 9.9e7, 2.6e9, 1.6e10", "r²SCAN+rVV10": "3.6e8, 2.8e9, 2.8e10, 1.0e11"}, "hopping, in any other direction": {"prefactor": "4.6e12, 4.6e12, 4.5e12, 4.5e12 (from vibrations of 4.5, 6.4 and 8.8 THz at the site, and 5.9 and 9.6 THz across the saddle)", "RPBE": "2.0e-5, 6.1e-2, 5.8e2, 9.3e4", "r²SCAN+rVV10": "2.0e-7, 1.5e-3, 4.1e1, 1.2e4"}, "exchange with a surface atom": {"prefactor": "9.7e12, 9.5e12, 9.4e12, 9.4e12 (assumed to be that for hopping in the easiest direction, so these rates may be tenfold off or more)", "RPBE": "5.3e-5, 1.5e-1, 1.4e3, 2.1e5", "r²SCAN+rVV10": "7.5e-4, 1.3e0, 6.2e3, 6.9e5"}}, "routes_in_RPBE": {"barrier for hopping, in the easiest direction": "The route runs along the close-packed rows. On the corrected potential the route has 1 move, of 2.5 Å, and advances by (-2.5, 0.0) Å.", "barrier for hopping, in any other direction": "The route runs across the close-packed rows. On the corrected potential the route has 1 move, of 4.1 Å, and advances by (0.0, -4.1) Å.", "barrier for exchange with a surface atom": "On the corrected potential the Co atom that is pushed out ends 4.0 Å from where the adatom was, across the close-packed rows."}, "sites_and_saddles_in_RPBE": {"lowest site": {"place": "a long bridge, in the trough", "nearest_neighbours_A": "2 Co at 2.32, 2 Co at 2.35", "height_over_the_clean_slab's_outermost_atom_A": 1.25, "most_displaced_atom_of_the_slab": "Co, by 0.08 Å", "adatom's_Bader_charge_e": 0.12, "adatom's_Hirshfeld_moment_muB_along_the_top_layer's": -0.12, "change_in_the_work_function_eV": 0.09, "atoms_around_the_adatom_A": "Si 0.00 0.00 0.00; Co -1.33 0.00 -1.90; Co 1.33 0.00 -1.90; Co 0.00 -2.02 -1.19; Co 0.00 2.02 -1.19; Co 2.51 2.05 -1.22; Co 2.51 -2.05 -1.22; Co -2.52 -2.05 -1.22; Co -2.52 2.05 -1.22; Co 0.00 0.00 -4.04; Co 1.25 2.05 -3.32; Co 1.25 -2.05 -3.32; Co -1.26 -2.05 -3.32; Co -1.26 2.05 -3.32"}, "saddle of the hop in the easiest direction": {"energy_over_the_lowest_site_eV": 0.369, "place": "a hollow of the trough", "nearest_neighbours_A": "1 Co at 2.18", "height_over_the_clean_slab's_outermost_atom_A": 1.3, "most_displaced_atom_of_the_slab": "Co, by 0.26 Å", "adatom's_Bader_charge_e": 0.12, "adatom's_Hirshfeld_moment_muB_along_the_top_layer's": -0.15, "change_in_the_work_function_eV": 0.14, "adatom's_rough_share_of_the_motion_along_the_path": 0.91, "atoms_around_the_adatom_A": "Si 0.00 0.00 0.00; Co 0.00 0.00 -2.18; Co 1.23 1.97 -1.21; Co -1.23 1.97 -1.21; Co 1.23 -1.97 -1.21; Co -1.23 -1.97 -1.21; Co -2.51 0.00 -1.89; Co 2.51 0.00 -1.89; Co 0.00 2.08 -3.37; Co 0.00 -2.08 -3.37"}, "saddle of the hop in another direction": {"energy_over_the_lowest_site_eV": 1.027, "place": "a short bridge, on a row", "nearest_neighbours_A": "2 Co at 2.20", "height_over_the_clean_slab's_outermost_atom_A": 1.77, "most_displaced_atom_of_the_slab": "Co, by 0.06 Å", "adatom's_Bader_charge_e": 0.34, "adatom's_Hirshfeld_moment_muB_along_the_top_layer's": -0.2, "change_in_the_work_function_eV": 0.07, "adatom's_rough_share_of_the_motion_along_the_path": 0.96, "atoms_around_the_adatom_A": "Si 0.00 0.00 0.00; Co -1.32 0.00 -1.77; Co 1.32 0.00 -1.77; Co 0.00 -2.04 -2.35; Co 0.00 2.04 -2.35; Co 0.00 0.00 -3.87; Co -2.52 -2.04 -2.41; Co 2.52 -2.04 -2.41; Co 2.52 2.05 -2.41; Co -2.52 2.05 -2.41; Co -3.77 0.00 -1.78; Co 3.77 0.00 -1.78"}, "saddle of the exchange": {"energy_over_the_lowest_site_eV": 1.021, "nearest_neighbours_A": "1 Co at 2.24, 2 Co at 2.26", "height_over_the_clean_slab's_outermost_atom_A": 0.99, "most_displaced_atom_of_the_slab": "Co, by 1.10 Å, with its neighbours 1 Si at 2.24, 2 Co at 2.30, 2 Co at 2.61 Å", "adatom's_Bader_charge_e": 0.2, "adatom's_Hirshfeld_moment_muB_along_the_top_layer's": -0.09, "change_in_the_work_function_eV": -0.07, "adatom's_rough_share_of_the_motion_along_the_path": 0.35, "atoms_around_the_adatom_A": "Si 0.00 0.00 0.00; Co 0.00 -2.22 -0.26; Co -1.34 0.73 -1.66; Co 1.34 0.73 -1.66; Co 0.00 2.64 -0.93; Co 2.38 -1.38 -0.91; Co -2.38 -1.38 -0.91; Co -1.24 -1.42 -3.02; Co 1.24 -1.42 -3.02; Co -2.53 2.70 -0.98; Co 2.53 2.70 -0.98; Co 0.00 0.63 -3.78; Co 1.30 -3.52 -1.65; Co -1.30 -3.52 -1.65; Co 3.80 0.64 -1.61; Co -3.80 0.64 -1.61"}, "end of the exchange": {"nearest_neighbours_A": "1 Co at 2.40, 2 Co at 2.42, 2 Co at 2.45, 2 Co at 2.50, 2 Co at 2.60", "height_over_the_clean_slab's_outermost_atom_A": -0.0, "most_displaced_atom_of_the_slab": "Co, by 2.33 Å, with its neighbours 2 Co at 2.28, 1 Si at 2.40, 1 Co at 2.41 Å", "place": "in the place of the atom that it pushed out", "adatom's_Bader_charge_e": -0.01, "adatom's_Hirshfeld_moment_muB_along_the_top_layer's": -0.1, "change_in_the_work_function_eV": -0.3, "atoms_around_the_adatom_A": "Si 0.00 0.00 0.00; Co 0.00 -2.07 1.22; Co 1.26 1.98 -0.60; Co -1.26 1.98 -0.60; Co 1.26 -0.10 -2.10; Co -1.26 -0.10 -2.10; Co -2.50 -0.07 0.04; Co 2.50 -0.07 0.04; Co 1.33 -2.14 -0.63; Co -1.33 -2.14 -0.63; Co 0.00 1.96 -2.80; Co 0.00 -2.13 -2.81; Co 0.00 4.00 0.04"}}, "clean_surface": {"work_function_eV": {"RPBE": 4.54, "r²SCAN+rVV10": 4.82}, "top_layer's_d_band_centre_from_the_Fermi_level_eV": {"RPBE": {"Co": -1.37}}, "largest_Hirshfeld_moment_of_an_atom_muB": {"RPBE": 1.88, "r²SCAN+rVV10": 1.96}}, "free_atom": {"moment_muB": {"RPBE": 2.0, "r²SCAN+rVV10": 2.0}}, "run_times": ["r²SCAN+rVV10 relaxation of a bulk metal in the DFT code (2 atoms): 14 s on 8 vCPUs (AMD EPYC).", "r²SCAN+rVV10 relaxation of a clean slab (64 atoms): 392 s on 16 vCPUs (AMD EPYC).", "RPBE relaxation of a bulk metal in the DFT code (2 atoms): 13 s on 8 vCPUs (AMD EPYC).", "RPBE relaxation of a clean slab, 2 runs (64 atoms): 38 to 169 s each on 16 vCPUs (AMD EPYC).", "search for sites and paths on the learned potential PET-OMat-S v1.0.0 (65 atoms): 92 s on 8 vCPUs (Intel Xeon).", "RPBE single points that steer the search in the DFT code, 4 runs (65 atoms): 12 to 14 s each on one H100.", "search for sites and paths on the learned potential PET-OMat-S v1.0.0, corrected to the DFT points so far, 2 runs (65 atoms): 102 to 161 s each on 8 vCPUs (Intel Xeon).", "RPBE points that settle a minimum, and its search for lower states, in the DFT code, 2 runs (65 atoms): 24 to 34 s each on one H100.", "RPBE points that settle a saddle, and its search for lower states, in the DFT code, 3 runs (65 atoms): 30 to 53 s each on one H100.", "RPBE single point of a clean slab, with the search for lower states, in the DFT code (64 atoms): 175 s on 16 vCPUs (AMD EPYC).", "RPBE states of a free atom in the DFT code (1 atoms): 31 s on 8 vCPUs (AMD EPYC).", "RPBE single points for the adatom's vibrations in the DFT code, 3 runs (65 atoms): 24 to 27 s each on one H100.", "r²SCAN+rVV10 single point of a clean slab, with the search for lower states, in the DFT code (64 atoms): 408 s on 16 vCPUs (AMD EPYC).", "r²SCAN+rVV10 states of a free atom in the DFT code (1 atoms): 153 s on 8 vCPUs (AMD EPYC).", "r²SCAN+rVV10 points that settle a minimum, and its search for lower states, in the DFT code (65 atoms): 58 s on one H100.", "r²SCAN+rVV10 points that settle a saddle, and its search for lower states, in the DFT code, 3 runs (65 atoms): 40 to 54 s each on one H100."]}